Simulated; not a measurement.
{"formula": "Hg2CdTe2S", "space_group": "Cmc2_1", "property": "Pockels effect", "method": {"name": "r²SCAN perturbation theory for χ⁽²⁾, the Raman tensors and the Born charges, and r²SCAN+rVV10 finite displacements for the vibrations at Γ, in a clamped cell at 0 K and at low optical frequency", "program": "The DFT code, with our own scripts for combining those by Veithen, Gonze and Ghosez's formula", "known_error": "The error of these figures isn't known, since our tests against measurement counted no such run."}, "notes": ["If spin–orbit coupling, which this response leaves out, makes the real gap narrower than r²SCAN's is without it, the electrons' response is probably larger, and if it closes or inverts the gap these values don't hold.", "The remaining notes are on the crystal's structure and ground state.", "The ground state's two gaps alone don't show whether spin–orbit coupling has inverted the bands.", "With spin–orbit coupling a gap in r²SCAN+rVV10 is usually too narrow, unless the bands are inverted, so it needn't be nearer the real one than the gap without."], "caution": "Some of these results are doubtful; see the notes after them.", "values": {"largest_r_pm_per_V": null, "largest_n3r_pm_per_V": null, "largest_n3r_over_the_permittivity_along_the_field_pm_per_V": null}, "structure": {"cell": {"a": 13.361, "b": 7.68, "c": 7.307}, "sites": [["Hg", "8b", 0.1575, 0.1805, 0], ["Cd", "4a", 0, 0.3595, 0.4562], ["Te", "8b", 0.1608, 0.1709, 0.6125], ["S", "4a", 0, 0.3436, 0.1097]], "relaxed_in": "r²SCAN+rVV10", "starting_structure": "a calculated one from the Alexandria database"}, "ground_state": {"method": "r²SCAN+rVV10", "program": "dft", "energy_above_hull_meV_per_atom": 56, "magnetic_order": "none"}, "notes_on_the_results": {"notes": ["This run failed a check, so its figures are only in these notes, as calculated, and aren't given as values. In r²SCAN+rVV10 the gap is only 0.21 eV, under our limit of 0.3 eV, below which a response of third order may be far off. In r²SCAN+rVV10 the least direct gap is only 0.21 eV, under our limit of 0.7 eV, below which a response of third order depends strongly on the gap, and may not be converged. In r²SCAN+rVV10 the least direct gap is only 0.21 eV, under our limit of 0.3 eV, below which the response to a field may not be converged.", "The electrons' response keeps r²SCAN's own gap, which is about 0.2 eV on its k-mesh, though a mesh can miss the band edges. The cell is clamped, as above its acoustic resonances, so the part that a piezoelectric strain adds is left out.", "r in pm/V, with its electrons' and its ions' parts in brackets, and x, y and z along a, b and c: r₃₃ = +19.0 (+11.2, +7.80), r₄₂ = −3.12 (−1.72, −1.40), r₁₃ = −2.08 (−1.45, −0.62), r₅₁ = −1.73 (−1.54, −0.19), r₂₃ = −1.34 (−1.68, +0.34), and symmetry gives the rest.", "The largest coefficient for any polarisation of the light and direction of the field is 19.0 pm/V, for light polarised along c and a field along c. The clamped permittivity along that field is 18.2.", "Of that coefficient, taken as positive, the electrons give +11.2 pm/V and the ions +7.80. The ions' largest parts come from the vibrations at 49 cm⁻¹ (+2.93 pm/V, with its kinetic energy 70% on Cd, 17% on Hg and 13% on S), 30 cm⁻¹ (+2.39 pm/V, with 57% on Hg, 24% on Cd and 16% on Te) and 115 cm⁻¹ (+0.90 pm/V, with 66% on Te and 26% on Hg).", "The electrons' refractive index n at low frequency is 3.276 for light polarised along a, 3.224 along b and 3.186 along c. A field E changes the refractive index n by −n³rE/2.", "The product n³r reaches 613 pm/V, for about the same light and field as r.", "The ratio of n³r to the clamped permittivity along the field reaches 33.7 pm/V, for about the same light and field as r.", "The remaining notes are on the crystal's structure and ground state.", "In r²SCAN+rVV10, a gap as narrow as this crystal's is often half the real one, or less."]}, "run_times": {"this_property": ["r²SCAN DFPT Raman tensors and χ⁽²⁾ with their ground state (12 atoms, 36 k-points, 6×6×6 k-mesh for the density and further k-points of its own for the field's response): 35 min on 16 vCPUs (AMD EPYC).", "r²SCAN+rVV10 finite-difference Γ-point phonons with their ground state (12 atoms, 5×5×5 k-mesh): 5.0 min on 16 vCPUs (AMD EPYC).", "r²SCAN DFPT permittivity and Born charges with their ground state (12 atoms, 5×5×5 k-mesh, 648-point k-mesh for the density and further k-points of its own for the field's response): 3.1 min on 16 vCPUs (AMD EPYC).", "Together these used 11 vCPU-hours."]}}